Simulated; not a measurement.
{"material": "amorphous Er₀.₈Ba₀.₂O₀.₈₅N₀.₃₇ on GaN", "family": "amorphous insulators on GaN and silicon carbide", "design": {"channel": "GaN", "host": "Er", "guest": "Ba", "share": 0.2, "nitrogen": 0.3}, "what": "one cell of amorphous Er₀.₈Ba₀.₂O₀.₈₅N₀.₃₇", "formula": "Ba9Er36N16O39", "method": "Quenched from the melt with the learned potential PET-MAD, which also gave the vibrations, and relaxed with its cell in r²SCAN (our DFT code). The gap with vibrations is from one snapshot, so its difference from the gap at rest is noisy. A gap is at Γ. It passes over one filled level for every 20 anions, and up to as many empty ones that are spread over fewer than ten atoms. The optical permittivity is from r²SCAN in VASP.", "check_against_measurements": {"summary": "Barriers for holes were compared with 18 photoemission values from three groups, mostly of simple oxides on GaN. A change of insulator within one group's values was 0.63 eV off, against 1.03 eV for predicting no change, but among the metal oxides alone it was hardly better than predicting no change. Barriers for electrons failed the same check (1.6 eV off, no better than no change), and oxynitrides, the interface's own dipole and the other properties are unchecked.", "properties": {"barrier for holes": {"bar": "missed, with an error in a change of 0.63 eV, where 0.5 was allowed and predicting no change gives 1.03", "least_change_taken_as_resolved": "0.65 eV"}}, "failed": {"barrier for electrons": "an error in a change of 1.63 eV, against a bar of 0.50 and 1.60 for predicting no change"}}, "known_limit": "Against 12 measured cases on GaN and SiC, ten of this method's conduction edges were within about 0.8 eV, as often high as low. MgO's was about 3 eV too low, and that of an oxide of Al and Ti 1.5 eV too high. So a change in the barrier for electrons between insulators was no better than predicting none. Where our DFT code holds a lanthanide's 4f shell in the core, it uses pslibrary's PAW files with an added f projector. That projector was set by agreement with VASP, so a repeat in VASP isn't wholly independent.", "caveats": ["The learned potential treated Er as Y. DFT has Er with its 4f shell in the core, so the edges leave out any 4f levels.", "By our own rule, a cell is partly crystallised if its cations' strongest Bragg peak is over half a perfect crystal's. Glassy ones have 0.15 to 0.4 of it, and some lie between.", "The hybrid's gaps of these glasses can miss those of real films by about 2 eV either way. Silica's is 9.9 eV against a measured 8.9 (Afanas'ev and Stesmans, 2000), and MgO's barriers on GaN are 2.3 eV for holes and 0.1 for electrons, against a measured 1.2 and 2.8 (Supardan and colleagues, 2019)."], "quench_ps": 13.8, "partly_crystallised": false, "density_g_cm3": 7.656, "optical_permittivity_zz": 4.304, "gap_ev": {"r2scan": 2.051, "hse06": 2.728, "dielectric_dependent_pbe0": 3.313, "dielectric_dependent_pbe0_with_vibrations": 3.256}, "cations": {"Ba": {"anions_around": 5.222, "median_bond_angstrom": 2.71}, "Er": {"anions_around": 4.972, "median_bond_angstrom": 2.223}}, "largest_force_left_ev_angstrom": 0.022, "structure_from_learned_potential": {"lattice_angstrom": [[12.24, 0.0, 0.0], [0.0, 12.24, 0.0], [0.0, 0.0, 12.24]], "sites_fractional": [["O", 0.755, 0.4861, 0.5911], ["Ba", 0.6235, 0.4377, 0.34], ["Er", 0.1721, 0.7924, 0.4966], ["O", 0.8655, 0.4092, 0.8478], ["Ba", 0.9472, 0.574, 0.6032], ["N", 0.9059, 0.1599, 0.8841], ["Er", 0.4188, 0.6393, 0.9433], ["Ba", 0.686, 0.0005, 0.2408], ["O", 0.9655, 0.5839, 0.3601], ["Er", 0.4909, 0.1281, 0.7793], ["Er", 0.1817, 0.2954, 0.5824], ["O", 0.5831, 0.2116, 0.6491], ["O", 0.6847, 0.9191, 0.4507], ["N", 0.0298, 0.6604, 0.7959], ["N", 0.1891, 0.492, 0.2076], ["Er", 0.3004, 0.3301, 0.84], ["O", 0.7967, 0.879, 0.7909], ["Er", 0.5792, 0.2075, 0.041], ["Er", 0.1818, 0.2388, 0.3141], ["O", 0.7896, 0.1388, 0.39], ["O", 0.3271, 0.2571, 0.441], ["Er", 0.6417, 0.6229, 0.5563], ["O", 0.1093, 0.3587, 0.433], ["O", 0.6268, 0.0933, 0.8895], ["O", 0.1846, 0.0991, 0.5692], ["N", 0.2551, 0.2692, 0.1491], ["O", 0.6647, 0.342, 0.9576], ["O", 0.3792, 0.9911, 0.7569], ["N", 0.2405, 0.4407, 0.6981], ["Er", 0.6473, 0.1093, 0.4946], ["Er", 0.9768, 0.8278, 0.7491], ["Er", 0.8872, 0.5035, 0.2154], ["O", 0.5105, 0.8024, 0.9472], ["Er", 0.2188, 0.0743, 0.7417], ["O", 0.8019, 0.6868, 0.929], ["O", 0.5625, 0.2626, 0.4204], ["Er", 0.1148, 0.3771, 0.0778], ["O", 0.2764, 0.0834, 0.3115], ["Er", 0.8295, 0.284, 0.9926], ["Er", 0.3378, 0.5626, 0.6121], ["O", 0.7658, 0.8084, 0.1938], ["O", 0.2052, 0.6185, 0.503], ["O", 0.3384, 0.4683, 0.954], ["Er", 0.8728, 0.2264, 0.2533], ["Ba", 0.1216, 0.9745, 0.2203], ["O", 0.9617, 0.6255, 0.0907], ["Er", 0.3581, 0.4324, 0.1355], ["Er", 0.1743, 0.8509, 0.9412], ["Ba", 0.9793, 0.0681, 0.5277], ["O", 0.8045, 0.7167, 0.5703], ["Er", 0.1281, 0.5183, 0.3746], ["Er", 0.7307, 0.8698, 0.6143], ["O", 0.7182, 0.5483, 0.1688], ["Er", 0.0128, 0.2983, 0.8101], ["N", 0.0165, 0.2605, 0.6406], ["N", 0.2723, 0.9592, 0.0473], ["Er", 0.3039, 0.142, 0.033], ["Er", 0.4587, 0.3055, 0.5574], ["N", 0.1733, 0.1955, 0.8925], ["N", 0.5184, 0.3437, 0.1616], ["N", 0.9417, 0.3526, 0.1196], ["N", 0.6029, 0.6764, 0.3887], ["Er", 0.8786, 0.7803, 0.0589], ["Er", 0.6537, 0.7447, 0.8503], ["O", 0.4768, 0.5941, 0.1117], ["O", 0.5121, 0.8477, 0.2297], ["Ba", 0.1547, 0.69, 0.1604], ["O", 0.34, 0.6714, 0.755], ["Er", 0.3282, 0.0415, 0.4731], ["Ba", 0.8474, 0.3161, 0.5241], ["Er", 0.5164, 0.851, 0.4158], ["Ba", 0.661, 0.4139, 0.7629], ["Er", 0.6145, 0.6996, 0.2136], ["Er", 0.4462, 0.1863, 0.294], ["O", 0.4788, 0.0848, 0.1292], ["N", 0.5864, 0.7732, 0.6712], ["N", 0.3479, 0.8571, 0.5221], ["Er", 0.1869, 0.5764, 0.8321], ["Er", 0.4128, 0.8279, 0.6924], ["O", 0.8236, 0.3779, 0.3283], ["N", 0.0207, 0.8902, 0.0363], ["Er", 0.9323, 0.5596, 0.9174], ["N", 0.4975, 0.0449, 0.4062], ["N", 0.0979, 0.9538, 0.8054], ["O", 0.0904, 0.4478, 0.9131], ["O", 0.4962, 0.4824, 0.5773], ["Ba", 0.8796, 0.7736, 0.3821], ["Er", 0.4433, 0.9139, 0.0795], ["O", 0.4286, 0.2194, 0.9211], ["O", 0.7509, 0.1758, 0.122], ["O", 0.0275, 0.1471, 0.304], ["Er", 0.0385, 0.0584, 0.9444], ["O", 0.0153, 0.8426, 0.5753], ["O", 0.7698, 0.0529, 0.6305], ["Er", 0.7773, 0.0595, 0.8069], ["Er", 0.6077, 0.4795, 0.0512], ["O", 0.1081, 0.8084, 0.3384], ["O", 0.245, 0.6885, 0.9687], ["O", 0.3481, 0.2242, 0.694], ["O", 0.5826, 0.5774, 0.8878]]}, "structure_after_r2scan": {"lattice_angstrom": [[12.005, -0.042, -0.181], [-0.042, 12.194, -0.024], [-0.181, -0.024, 12.013]], "sites_fractional": [["O", 0.7499, 0.4889, 0.5858], ["Ba", 0.6245, 0.4411, 0.3451], ["Er", 0.1721, 0.7915, 0.4968], ["O", 0.8674, 0.4054, 0.847], ["Ba", 0.9503, 0.5625, 0.5977], ["N", 0.9089, 0.1578, 0.8861], ["Er", 0.419, 0.6415, 0.9454], ["Ba", 0.6874, 0.9998, 0.2362], ["O", 0.9724, 0.5854, 0.3613], ["Er", 0.4927, 0.1331, 0.7794], ["Er", 0.181, 0.2937, 0.5844], ["O", 0.5872, 0.2133, 0.6511], ["O", 0.6816, 0.9191, 0.4518], ["N", 0.0308, 0.6583, 0.7947], ["N", 0.1947, 0.4928, 0.2092], ["Er", 0.3003, 0.33, 0.8401], ["O", 0.7942, 0.8789, 0.7962], ["Er", 0.5808, 0.2115, 0.044], ["Er", 0.1834, 0.2393, 0.3131], ["O", 0.7872, 0.1361, 0.3882], ["O", 0.3311, 0.2551, 0.4388], ["Er", 0.6393, 0.6272, 0.5584], ["O", 0.1175, 0.3589, 0.4322], ["O", 0.6285, 0.0955, 0.8935], ["O", 0.1857, 0.1027, 0.5681], ["N", 0.2547, 0.2694, 0.1452], ["O", 0.6663, 0.3447, 0.9604], ["O", 0.3842, 0.9945, 0.752], ["N", 0.2401, 0.4419, 0.6979], ["Er", 0.6461, 0.1064, 0.4945], ["Er", 0.9697, 0.8197, 0.7416], ["Er", 0.8882, 0.5035, 0.2187], ["O", 0.513, 0.8024, 0.9512], ["Er", 0.2209, 0.0713, 0.7409], ["O", 0.8028, 0.6792, 0.9231], ["O", 0.5653, 0.2612, 0.4234], ["Er", 0.1148, 0.3806, 0.0821], ["O", 0.2754, 0.0852, 0.3108], ["Er", 0.8311, 0.2822, 0.9927], ["Er", 0.3388, 0.5624, 0.6155], ["O", 0.7633, 0.806, 0.187], ["O", 0.2125, 0.6211, 0.4993], ["O", 0.3416, 0.4689, 0.9533], ["Er", 0.8722, 0.2309, 0.2578], ["Ba", 0.1169, 0.9772, 0.2164], ["O", 0.9642, 0.6221, 0.0911], ["Er", 0.3606, 0.4325, 0.1335], ["Er", 0.1673, 0.8457, 0.9372], ["Ba", 0.9768, 0.0656, 0.5274], ["O", 0.805, 0.7202, 0.5848], ["Er", 0.1339, 0.5162, 0.3752], ["Er", 0.7249, 0.8699, 0.6182], ["O", 0.7193, 0.5513, 0.1721], ["Er", 0.0138, 0.2952, 0.813], ["N", 0.0138, 0.2648, 0.6404], ["N", 0.2683, 0.9626, 0.037], ["Er", 0.3058, 0.1442, 0.0296], ["Er", 0.4609, 0.3064, 0.5575], ["N", 0.1757, 0.1918, 0.8848], ["N", 0.5214, 0.3464, 0.1609], ["N", 0.9417, 0.3545, 0.1232], ["N", 0.6032, 0.6803, 0.3894], ["Er", 0.8778, 0.7724, 0.0567], ["Er", 0.6512, 0.7439, 0.8515], ["O", 0.477, 0.5932, 0.1139], ["O", 0.5051, 0.8467, 0.2262], ["Ba", 0.1623, 0.6921, 0.1668], ["O", 0.3386, 0.6736, 0.7555], ["Er", 0.3282, 0.0426, 0.4738], ["Ba", 0.8285, 0.3059, 0.5374], ["Er", 0.5116, 0.853, 0.4122], ["Ba", 0.6582, 0.4188, 0.7638], ["Er", 0.6114, 0.701, 0.2125], ["Er", 0.4448, 0.1846, 0.296], ["O", 0.4786, 0.0861, 0.1274], ["N", 0.5807, 0.7726, 0.6714], ["N", 0.3467, 0.8611, 0.52], ["Er", 0.1885, 0.574, 0.8332], ["Er", 0.4094, 0.8297, 0.6921], ["O", 0.8287, 0.3801, 0.336], ["N", 0.016, 0.8871, 0.0292], ["Er", 0.9356, 0.557, 0.9166], ["N", 0.4958, 0.0437, 0.4047], ["N", 0.096, 0.9494, 0.7966], ["O", 0.0937, 0.4457, 0.9141], ["O", 0.4952, 0.483, 0.578], ["Ba", 0.8774, 0.774, 0.3873], ["Er", 0.4413, 0.9177, 0.0745], ["O", 0.4302, 0.222, 0.921], ["O", 0.7522, 0.1785, 0.1227], ["O", 0.0271, 0.1492, 0.3048], ["Er", 0.0433, 0.0526, 0.9372], ["O", 0.015, 0.837, 0.5704], ["O", 0.7679, 0.0514, 0.6338], ["Er", 0.7758, 0.0561, 0.8112], ["Er", 0.6076, 0.4806, 0.0527], ["O", 0.106, 0.8141, 0.3383], ["O", 0.2452, 0.689, 0.9697], ["O", 0.3513, 0.2287, 0.6934], ["O", 0.5797, 0.5798, 0.8886]]}, "run_times": ["r²SCAN and HSE06 on the channel's crystal in our DFT code (4 atoms): 11 s on 16 vCPUs (Intel Xeon).", "melt, quench and vibrations of the glass with PET-MAD, 6 runs (100 atoms): 1,430 to 2,429 s each on 4 vCPUs (AMD EPYC).", "r²SCAN relaxation of the glass in our DFT code, 6 runs (100 atoms): 231 to 863 s each on 16 vCPUs (Intel Xeon).", "levels of the glass in our DFT code, once with HSE06 and twice with dielectric-dependent PBE0, 6 runs (100 atoms): 412 to 909 s each on 16 vCPUs (Intel Xeon).", "melt and quench of the insulator on the channel with PET-MAD, 10 runs (278 atoms): 721 to 1,579 s each on 16 vCPUs (AMD EPYC, Intel Xeon).", "r²SCAN relaxation of the stack in our DFT code, 10 runs (368 atoms): 763 to 2,109 s each on 16 vCPUs (Intel Xeon)."]}